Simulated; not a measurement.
{"formula": "Sc16O15", "space_group": "R-3m", "property": "surface energy and work function", "of": {"face": "(0 0 0 1)", "termination": "half a plane of O, with 4 Sc at 1.30 Å beneath it as cut"}, "method": {"name": "r²SCAN on a slab", "program": "dft", "known_error": "In our r²SCAN tests, work functions were 0.2 eV too low on average and up to 0.7 (37 faces of 16 crystals), and five elements' mean surface energies within 21% of measurement; compounds' are untested."}, "notes": ["The surface stress is rough: in our test on one face of a metal, it went from 0.8 to 1.9 N/m with the mesh and the thickness.", "The cut leaves half of one plane on each side, and a face that ends in a whole plane can have very different values.", "The cut breaks 34.9 Sc–Sc (3.14 to 3.19 Å) and 26.2 Sc–O (2.21 to 2.24 Å) bonds per nm², for the two new faces together.", "The slab is bare and stoichiometric. A learned potential (PET-OMat) chose its cut and starting positions, from which r²SCAN relaxed it. A reconstruction may have been missed, and no other thickness was tried."], "caution": "Some of these results are doubtful; see the notes after them.", "values": {"surface_energy_J_per_m2": 1.32, "work_function_eV": 4.01, "tensile_surface_stress_averaged_over_directions_N_per_m": -0.4, "outer_atoms_move_out_from_slab_middle_A": {"O": -0.33}}, "structure": {"cell": {"a": 6.297, "c": 30.786}, "sites": [["Sc", "6c", 0, 0, 0.1256], ["Sc", "6c", 0, 0, 0.3765], ["Sc", "18h", 0.1659, 0.8341, 0.2091], ["Sc", "18h", 0.167, 0.833, 0.9581], ["O", "3a", 0, 0, 0], ["O", "6c", 0, 0, 0.2506], ["O", "9d", 0.5, 0, 0.5], ["O", "9e", 0.5, 0, 0], ["O", "18h", 0.1632, 0.8368, 0.0827]], "relaxed_in": "r²SCAN", "starting_structure": "a calculated one from the Materials Project", "slab": {"atoms": 62, "thickness_A": 10.3, "surface_cell": {"a": 6.3, "b": 10.91, "gamma": 90.0}}}, "ground_state": {"method": "r²SCAN", "program": "dft", "energy_above_hull_meV_per_atom": 86, "magnetic_order": "none"}, "notes_on_the_results": {"notes": ["Those differ slightly, which adds to the error of any difference between the runs, and can by itself fail a check.", "Another cut of this face gives 1.35 J/m², as the mean of its two sides.", "Another cut of this face gives 1.69 J/m², as the mean of its two sides."]}, "run_times": {"this_property": ["The learned potential PET-OMat, first guess at the structure, which DFT may not use (31 atoms): 11 s on 4 vCPUs (AMD EPYC).", "The learned potential PET-OMat, screening and relaxations of candidate slabs, 4 runs: from 49 s (at most 112 atoms, 1 face) to 2.4 min (at most 200 atoms, 7 faces) on 16 vCPUs, summing to 6.5 min.", "r²SCAN relaxation in a fixed cell (93 atoms, 18 k-points, cell with vacuum, 8 steps): 65 s on one H100 GPU.", "r²SCAN single point (93 atoms, 45 k-points, cell with vacuum): 20 s on one H100 GPU.", "r²SCAN single point, 8 runs: from 41 s (31 atoms, 81 k-points, cell with vacuum) to 5.1 min (62 atoms, 45 k-points, cell with vacuum) on 16 vCPUs (Intel Xeon), summing to 19 min.", "r²SCAN single point (31 atoms, 585 k-points): 6.2 min on 4 vCPUs (Intel Xeon 6975P-C).", "r²SCAN relaxation in a fixed cell, 5 runs (cell with vacuum): from 27 s (31 atoms, 36 k-points, 6 steps) to 6.0 min (62 atoms, 24 k-points, 8 steps) on 16 vCPUs, summing to 16 min.", "Together these used 12 vCPU-hours and 85 s of an H100.", "These runs were for 6 cuts of its faces together."]}}